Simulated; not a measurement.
{"formula": "Ti5MoIn2", "space_group": "I4/mmm", "property": "plasma frequency and Fermi velocity", "method": {"name": "r²SCAN", "program": "The DFT code and BoltzTraP2 26.3.1", "known_error": "In our tests on 28 metals, its plasma frequencies missed the measured ones by 13% in the median and were mostly too high, most of all in the magnets Fe and FeSn, at 1.7 and 2.6 times the measured."}, "notes": ["BoltzTraP2 interpolated the bands from 2328 irreducible k-points. The sums over the Fermi surface are at 300 K, without spin–orbit coupling. The plasma frequency is Drude's, unscreened. All electrons are taken to have one mean free path λ, which isn't calculated. Correlations that make electrons heavier are left out.", "These are the figures of the magnetic order that is given, and can change much with that order.", "The remaining notes are on the crystal's structure and ground state.", "r²SCAN can give a metal moments that are too large, or that the real one lacks, and can choose the wrong order."], "structure": {"cell": {"a": 4.698, "c": 12.886}, "sites": [["Ti", "2a", 0, 0, 0], ["Ti", "8g", 0, 0.5, 0.1127], ["Mo", "2b", 0, 0, 0.5], ["In", "4e", 0, 0, 0.2506]], "relaxed_in": "r²SCAN", "starting_structure": "a calculated one from the Alexandria database"}, "values": {"plasma_frequency_eV": 1.92, "rms_fermi_velocity_1e5_m_per_s": 2.12, "resistivity_times_mean_free_path_1e-16_ohm_m2": 31.5, "lowest_plasma_frequency_eV": 1.82, "highest_plasma_frequency_eV": 2.1, "resistivity_times_mean_free_path_along_best_axis_1e-16_ohm_m2": 23.9, "resistivity_times_mean_free_path_along_worst_axis_1e-16_ohm_m2": 37.4}, "ground_state": {"method": "r²SCAN", "program": "dft", "energy_above_hull_meV_per_atom": 22, "magnetic_order": "antiferromagnetic"}, "notes_on_the_results": {"notes": ["The plasma frequency is 1.82 eV in the ab plane and 2.10 along c, with a root mean square of 1.92. On their own k-mesh, these sums have 0.56 states per eV and atom at the Fermi level.", "The resistivity times λ is 37.4 × 10⁻¹⁶ Ω m² in the ab plane and 23.9 along c, with a harmonic mean of 31.5."]}, "run_times": {"this_property": ["r²SCAN single point with band energies, 13 runs (16 atoms, 320 k-points, spin-polarised): from 39 s (bands at 60 k-points) to 94 s (bands at 320 k-points) on 16 vCPUs (AMD EPYC), summing to 15 min.", "BoltzTraP2, band interpolation and Boltzmann transport, 5 runs (16 atoms, 24 bands): from 3 s (137 irreducible k-points) to 35 s (2,328 irreducible k-points) on 4 vCPUs (AMD EPYC), summing to 58 s.", "Together these used 4.1 vCPU-hours."]}}